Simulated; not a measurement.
{"formula": "NaLiBr2", "space_group": "I-42d", "property": "band gap", "method": {"name": "HSE06, without phonons or spin–orbit coupling, but for the values that name the coupling", "program": "dft"}, "notes": ["The change that spin–orbit coupling makes to the gap is from HSE06 made self-consistent with it."], "values": {"band_gap_eV": 5.64, "gap_type": "direct", "valence_top_at": "Γ", "conduction_bottom_at": "Γ", "least_direct_gap_eV": 5.64, "band_gap_with_spin_orbit_eV": 5.48, "least_direct_gap_with_spin_orbit_eV": 5.48}, "structure": {"cell": {"a": 6.317, "c": 11.516}, "sites": [["Na", "4a", 0, 0, 0], ["Li", "4b", 0, 0, 0.5], ["Br", "8d", 0.2891, 0.25, 0.125]], "relaxed_in": "r²SCAN+rVV10", "starting_structure": "a calculated one from the Alexandria database"}, "ground_state": {"method": "r²SCAN+rVV10", "program": "dft", "energy_above_hull_meV_per_atom": 74, "band_gap_eV": 4.98, "magnetic_order": "none"}, "notes_on_the_results": {"notes": ["The remaining notes are on the crystal's structure and ground state.", "Started from a learned potential's guess instead, DFT relaxes the crystal into another form, with space group I-42d and 26.15 Å³ per atom, which is 6 meV per atom lower.", "Another structure of this formula, one from Alexandria in space group Pnma, lies 32 meV per atom below the crystal."], "on_the_method": {"known_error": "In our tests on ten ionic halides to which it gave 4 to 6 eV, HSE06 was 1.1 to 2.6 eV narrower than the measured band gap."}}, "run_times": {"this_property": ["HSE06 single point with band energies (8 atoms, 3×3×3 k-mesh, bands at 4 k-points): 6 s on 16 vCPUs (AMD EPYC).", "r²SCAN+SOC single point with band energies (8 atoms, 32 k-points, with a search for the band edges over many further k-points): 7 s on 16 vCPUs (Intel Xeon).", "HSE06+SOC single point (8 atoms, 3×3×3 k-mesh): 16 s on 16 vCPUs (AMD EPYC).", "r²SCAN single point, 2 runs (8 atoms): 5 s (36 k-points) and 10 s (200 k-points) on 4 vCPUs (Intel Xeon).", "r²SCAN single point with band energies, 2 runs (8 atoms, 36 k-points): 6 s (bands at 3 k-points) and 9 s (bands at 49 k-points) on 4 vCPUs (Intel Xeon).", "Together these used 9.7 vCPU-minutes."]}}